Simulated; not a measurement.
{"formula": "Fe2Pd9Sn", "space_group": "P4/mmm", "property": "relaxed structure and formation energy", "method": {"name": "r²SCAN", "program": "dft", "known_error": "On magnetic metals in our tests, it missed measured formation enthalpies by 0.08 eV per atom and volumes by 2% on average. Its competing phases and elements may have used any of our builds. Put on one zero, their energies agreed within 0.13 meV per atom in nine of ten, but about one magnetic run in fifty ended in another state."}, "notes": ["A learned potential took the relaxation's first steps, and DFT finished it. No distortion of lower symmetry was looked for, except any that an order of spins or orbitals brings, so the crystal may be unstable against one.", "The values with spin–orbit coupling rest on a further run, with no atom moved and the spins started along c. All the others leave it out.", "The hull is built from a list of measured and predicted phases of these elements, in the same method. Most of those were relaxed by a learned potential and then loosely by DFT, which in a few left the potential's cell as it was.", "In our tests the cohesive energies of 22 transition metals missed by 0.4 eV per atom on average, and a compound carries its elements' errors in proportion.", "The states at the Fermi level are averaged over about 0.1 eV.", "A label such as Pd1 counts that element's sites, in the structure's order.", "Our list of phases has no other structure of this formula, so none was compared.", "r²SCAN puts the magnetic metals Cr, Fe and Co too low in energy beside many of their compounds, so one that has been made can seem unstable, most of all where that element is among its competing phases. In our tests, the formation energies of CoSb, Co₂P, Zr₂Co, HfCo₂, FeGe, FeSi and Cr₃Si lay about 0.1 to 0.2 eV per atom above measured ones, but those of Pt's alloys with Cr or Fe (CrPt₃, FePt, FePt₃ and Fe₃Pt) lay about as far below. r²SCAN puts grey tin, the reference for Sn, about 0.1 eV per atom too far below white tin, the metal (against the real difference in Mehl et al., arXiv:2010.07168). So a metal's formation energy can be about 0.1 eV too high for each Sn atom, as our fit to measured intermetallics also finds, with a wide scatter. That changes its energy above the hull only where elemental Sn is a competing phase.", "r²SCAN can give a metal moments that are too large, or that the real one lacks, and can choose the wrong order."], "caution": "Some of these results are doubtful; see the notes after them.", "structure": {"cell": {"a": 3.922, "c": 11.659}, "sites": [["Fe", "2g", 0, 0, 0.3377], ["Pd", "1c", 0.5, 0.5, 0], ["Pd", "2e", 0, 0.5, 0.5], ["Pd", "2h", 0.5, 0.5, 0.3378], ["Pd", "4i", 0, 0.5, 0.1761], ["Sn", "1a", 0, 0, 0]], "relaxed_in": "r²SCAN", "before_relaxation": {"source": "a calculated one from the Alexandria database", "space_group": "P4/mmm", "cell": {"a": 3.953, "c": 11.766}, "sites": [["Fe", "2g", 0, 0, 0.3375], ["Pd", "1c", 0.5, 0.5, 0], ["Pd", "2e", 0, 0.5, 0.5], ["Pd", "2h", 0.5, 0.5, 0.3379], ["Pd", "4i", 0, 0.5, 0.1763], ["Sn", "1a", 0, 0, 0]]}}, "values": {"formation_energy_eV_per_atom": -0.255, "energy_above_hull_meV_per_atom": 17, "cohesive_energy_eV_per_atom": 4.38, "band_gap_eV": 0.0, "states_at_fermi_level_per_eV_per_atom": 0.46, "unenhanced_sommerfeld_coefficient_mJ_per_K2_per_mol_of_atoms": 1.07, "density_g_per_cm3": 11.0, "volume_Å3_per_atom": 14.95, "magnetic_order": "ferromagnetic", "kind_of_order_is_decided_in_this_method": false, "net_moment_μB_per_formula_unit": 8.98, "formation_energy_with_spin_orbit_eV_per_atom": -0.252, "band_gap_with_spin_orbit_eV": 0.0, "states_at_fermi_level_with_spin_orbit_per_eV_per_atom": 0.45, "dimensions_of_bonding": 3, "is_polar": false, "nearest_neighbours_Å": {"Fe–Pd": 2.72, "Pd–Pd": 2.72, "Pd–Sn": 2.77}, "neighbours": {"Fe": "12 Pd (4 at 2.72, 4 at 2.73 and 4 at 2.77 Å) [cuboctahedron]", "Pd1": "4 Sn at 2.77 Å and 8 Pd at 2.84 Å [cuboctahedron]", "Pd2": "8 Pd (4 at 2.72 and 4 at 2.77 Å) and 4 Fe at 2.73 Å [cuboctahedron]", "Pd3": "8 Pd at 2.72 Å and 4 Fe at 2.77 Å [cuboctahedron]", "Pd4": "2 Fe at 2.72 Å, 8 Pd (2 at 2.72, 4 at 2.77 and 2 at 2.84 Å) and 2 Sn at 2.84 Å [cuboctahedron]", "Sn": "12 Pd (4 at 2.77 and 8 at 2.84 Å) [cuboctahedron]"}, "shortest_distances_of_other_pairs_Å": {"Fe–Fe": 3.78, "Sn–Sn": 3.92, "Fe–Sn": 3.94}, "lowest_mixture_of_other_formulas": [{"formula": "Fe2Pd7", "space_group": "Fmmm", "share_of_atoms": 0.5, "formation_energy_eV_per_atom": -0.157, "structure_is_by_analogy": true}, {"formula": "Pd3Sn", "space_group": "Pm-3m", "share_of_atoms": 0.333, "formation_energy_eV_per_atom": -0.5, "structure_is_from": "the Materials Project"}, {"formula": "FePd2", "space_group": "I4/mmm", "share_of_atoms": 0.167, "formation_energy_eV_per_atom": -0.161, "structure_is_from": "Alexandria"}], "energy_above_that_mixture_meV_per_atom": 17}, "notes_on_the_results": {"notes": ["The formation energy is relative to ferromagnetic bcc Fe, fcc Pd (ferromagnetic in r²SCAN, unlike the real metal; the moments lower that metal by about 10 meV per Pd atom) and grey Sn.", "The magnetic order is undecided, since the lowest states are too close to rank with confidence."]}, "run_times": {"relaxation_and_ground_state": ["The learned potential PET-OMat, first guess at the structure, which DFT may not use (12 atoms): 8 s on 4 vCPUs (AMD EPYC).", "r²SCAN single point, 8 runs (12 atoms): from 15 s (243 k-points, light settings) to 34 s (243 k-points, spin-polarised, light settings) on 4 vCPUs (AMD EPYC), summing to 3.1 min.", "r²SCAN single point, 14 runs (spin-polarised): from 10 s (24 atoms, 100 k-points, light settings) to 76 s (48 atoms, 64 k-points, light settings) on 16 vCPUs (AMD EPYC), summing to 5.4 min.", "r²SCAN relaxation (12 atoms, 196 k-points, spin-polarised, 5 steps): 14 s on 16 vCPUs (AMD EPYC).", "r²SCAN single point (24 atoms, 324 k-points, spin-polarised): 6.8 min on 16 vCPUs (AMD EPYC).", "r²SCAN single point with band energies (12 atoms, 648 k-points, bands at 126 k-points, spin-polarised): 17 s on 16 vCPUs (AMD EPYC).", "r²SCAN single point with density of states (12 atoms, 128 k-points, 1,024-point k-mesh for the density of states, spin-polarised): 17 s on 16 vCPUs (AMD EPYC).", "r²SCAN+SOC single point with density of states (12 atoms, 128 k-points, 1,024-point k-mesh for the density of states): 51 s on 16 vCPUs (AMD EPYC).", "Together these used 3.9 vCPU-hours."]}}